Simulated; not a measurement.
{"material": "amorphous Zr₀.₈Ta₀.₂O₂.₁ on monolayer WSe₂", "family": "amorphous insulators on monolayer channels", "design": {"channel": "WSe2", "host": "Zr", "guest": "Ta", "share": 0.2, "nitrogen": 0}, "what": "one periodic stack of amorphous Zr₀.₈Ta₀.₂O₂.₁ and monolayer WSe₂, with two interfaces", "formula": "Ta8W12Zr32H8O88Se24", "method": "A stack is periodic, with one perfect trigonal prismatic sheet of 12 formula units between the two faces of a film of the insulator. The film was melted and quenched alone by the learned potential PET-MAD, with every mass set to 25 u, and four hydrogens on each face, which extra anions balance (two H₂O in an oxide). Restraints kept it within 21 Å, the anions apart, and each hydrogen on an anion near its face. That potential, with D3's dispersion, laid the sheet on the film and set the stack's height. Then r²SCAN+rVV10 relaxed its atoms for up to about eight steps at Γ, and r²SCAN at one other k-point lined up the sheet and the film's middle by the potentials at their atoms. The insulator's edges are medians over 6 cells of the glass alone, which PET-MAD quenched and r²SCAN relaxed. They are from PBE0 with 1/ε∞ of exact exchange, in one snapshot of PET-MAD's zero-point and 300 K vibrations. The sheet is cut from the 2H crystal, as r²SCAN+rVV10 relaxes that. Its edges are the free sheet's in HSE06, each moved as spin–orbit coupling moves r²SCAN's. The code is our DFT code, but for the crystal, the spin–orbit shifts and the glass's ε∞, which are VASP's.", "check_against_measurements": {"summary": "This method failed its check, against 20 barriers for holes by photoemission on MoS₂ and WS₂ of one or more layers. A change of insulator was 1.31 eV off (root mean square), where 0.5 was allowed and predicting no change gives 1.28. The values were 1.0 eV off, and the worst, one each of TiO₂ and ZnO, 2.5 eV. Three changes of channel on silica were 0.95 eV off, against 0.57. Six conduction edges by internal photoemission were from 0.4 eV too low to 1.4 eV too high. These figures are from before hydrogen was tethered to the anions in the melt. The channel's gap, which the barrier for electrons subtracts, is unchecked, as are the density, the permittivity and the bonds.", "properties": {}}, "caveats": ["The barriers rest on the dipoles of the film's faces, which the potential and the assumed amount of hydrogen set, and the standard errors leave that out. The potential feels no long-range field, and nothing keeps a film unpolarised. So a stack's barriers are for the film's middle, between faces whose own can differ by 2 eV. An insulator that is grown on a sheet may meet it quite differently, and its screening of the sheet's gap isn't included.", "A stack has a gap if r²SCAN gives it over 0.3 eV at its one k-point. The others are averaged in, and the mean is unsound if they are the majority.", "By our own rule, a cell is partly crystallised if its cations' strongest Bragg peak is over half a perfect crystal's. Glassy ones have 0.15 to 0.4 of it, and some lie between.", "The hybrid's gaps of these glasses can miss those of real films by about 2 eV either way. Silica's is 9.9 eV against a measured 8.9 (Afanas'ev and Stesmans, 2000).", "The quick quench leaves defects in some films, such as molecules of water, or silicon with under four anions."], "this_stack": {"electron_barrier_ev": 1.02, "hole_barrier_ev": 2.767, "r2scan_gap_at_one_k_point_ev": 2.277}, "mean_of_all_stacks": {"electron_barrier_ev": 0.844, "hole_barrier_ev": 2.943, "percent_with_a_gap": 100.0}, "partly_crystallised": false, "strongest_bragg_peak_of_the_cations": 0.215, "closest_pair_across_without_hydrogen": {"atoms": "Se–O", "angstrom": 3.1}, "hydrogens_on_no_anion": 0, "oxygens_with_two_or_more_hydrogens": 0, "quench_ps": 14.1, "structure_from_learned_potential": {"lattice_angstrom": [[11.424, 0.0, 0.0], [-5.712, 9.894, 0.0], [0.0, 0.0, 26.252]], "sites_fractional": [["W", 0.1875, 0.683, 0.06], ["Se", 0.8552, 0.351, 0.9963], ["Se", 0.8536, 0.3496, 0.1226], ["W", 0.3533, 0.0166, 0.0596], ["Se", 0.0217, 0.6836, 0.9971], ["Se", 0.0204, 0.6831, 0.1232], ["W", 0.1867, 0.1832, 0.0594], ["Se", 0.8547, 0.8494, 0.996], ["Se", 0.853, 0.8501, 0.1225], ["W", 0.3538, 0.5165, 0.0596], ["Se", 0.021, 0.1839, 0.9957], ["Se", 0.0195, 0.1828, 0.1226], ["W", 0.5206, 0.8499, 0.059], ["Se", 0.1878, 0.5169, 0.9964], ["Se", 0.1871, 0.5162, 0.1231], ["W", 0.5193, 0.3494, 0.0598], ["Se", 0.1869, 0.0165, 0.9962], ["Se", 0.1872, 0.0171, 0.123], ["W", 0.6868, 0.6833, 0.0593], ["Se", 0.3537, 0.3498, 0.996], ["Se", 0.353, 0.3497, 0.123], ["W", 0.8543, 0.0171, 0.0589], ["Se", 0.5205, 0.6828, 0.9958], ["Se", 0.5208, 0.6842, 0.1225], ["W", 0.6874, 0.1839, 0.059], ["Se", 0.353, 0.8495, 0.9964], ["Se", 0.3547, 0.8504, 0.1228], ["W", 0.8538, 0.5168, 0.0598], ["Se", 0.5203, 0.1834, 0.9964], ["Se", 0.5207, 0.183, 0.1227], ["W", 0.021, 0.8503, 0.0599], ["Se", 0.6858, 0.5156, 0.9968], ["Se", 0.6865, 0.5168, 0.1228], ["W", 0.0212, 0.3502, 0.0595], ["Se", 0.6876, 0.0168, 0.9957], ["Se", 0.687, 0.0176, 0.1213], ["Ta", 0.6066, 0.6683, 0.3668], ["O", 0.4564, 0.6064, 0.6379], ["O", 0.6289, 0.3553, 0.5605], ["Zr", 0.0471, 0.3194, 0.7252], ["Ta", 0.0666, 0.0221, 0.7771], ["O", 0.9745, 0.1028, 0.7453], ["O", 0.6597, 0.1107, 0.8015], ["O", 0.1894, 0.4937, 0.3506], ["O", 0.055, 0.3453, 0.4343], ["O", 0.5136, 0.8575, 0.6124], ["O", 0.0996, 0.2824, 0.563], ["O", 0.2458, 0.4155, 0.6949], ["Zr", 0.7864, 0.6232, 0.4424], ["O", 0.6918, 0.554, 0.3706], ["O", 0.5797, 0.6141, 0.4734], ["O", 0.2331, 0.9184, 0.4917], ["O", 0.7053, 0.8296, 0.6683], ["O", 0.4926, 0.2382, 0.3145], ["Zr", 0.7844, 0.8896, 0.489], ["O", 0.0259, 0.502, 0.4929], ["O", 0.4482, 0.4788, 0.3596], ["Ta", 0.1972, 0.9118, 0.5702], ["O", 0.4244, 0.761, 0.2831], ["O", 0.4844, 0.6548, 0.7527], ["O", 0.0299, 0.4021, 0.7847], ["O", 0.1747, 0.1939, 0.6362], ["Zr", 0.6748, 0.1135, 0.4291], ["O", 0.3416, 0.2454, 0.4063], ["O", 0.2722, 0.0156, 0.6377], ["O", 0.5402, 0.9259, 0.4636], ["Zr", 0.0024, 0.4721, 0.3976], ["Ta", 0.8311, 0.2431, 0.6319], ["Zr", 0.6563, 0.4361, 0.6297], ["O", 0.5954, 0.0098, 0.7045], ["O", 0.3287, 0.9164, 0.3394], ["Zr", 0.4653, 0.519, 0.7064], ["O", 0.176, 0.2519, 0.4707], ["O", 0.5309, 0.1564, 0.4001], ["O", 0.8057, 0.5584, 0.5139], ["O", 0.6649, 0.1614, 0.5042], ["O", 0.6669, 0.5428, 0.6975], ["O", 0.6702, 0.766, 0.308], ["O", 0.7445, 0.6609, 0.7915], ["O", 0.747, 0.7825, 0.4136], ["O", 0.8295, 0.2026, 0.7135], ["Zr", 0.6006, 0.6968, 0.8156], ["O", 0.4701, 0.4927, 0.8332], ["Zr", 0.8695, 0.7202, 0.5687], ["O", 0.2004, 0.6785, 0.4092], ["O", 0.8097, 0.0428, 0.4276], ["Zr", 0.9231, 0.4616, 0.833], ["O", 0.4785, 0.7237, 0.388], ["Zr", 0.2506, 0.3787, 0.3903], ["O", 0.0272, 0.8706, 0.6159], ["O", 0.8673, 0.5744, 0.8931], ["O", 0.4436, 0.3723, 0.6366], ["Ta", 0.4866, 0.0758, 0.3321], ["O", 0.8908, 0.3664, 0.5757], ["O", 0.0094, 0.4044, 0.6636], ["O", 0.5984, 0.8157, 0.5314], ["O", 0.1812, 0.5238, 0.587], ["O", 0.7349, 0.3278, 0.6642], ["Zr", 0.4282, 0.9562, 0.6577], ["Zr", 0.1295, 0.8538, 0.6886], ["O", 0.8788, 0.3868, 0.3396], ["O", 0.5247, 0.2234, 0.7911], ["O", 0.3976, 0.2483, 0.5107], ["O", 0.151, 0.0443, 0.5455], ["Zr", 0.7571, 0.9856, 0.718], ["O", 0.5143, 0.008, 0.8871], ["Zr", 0.6515, 0.2141, 0.7331], ["O", 0.8956, 0.1142, 0.6378], ["Zr", 0.1692, 0.4376, 0.5077], ["O", 0.6261, 0.0274, 0.3489], ["Zr", 0.527, 0.4409, 0.5201], ["O", 0.4909, 0.1605, 0.6833], ["Zr", 0.2604, 0.4039, 0.6126], ["O", 0.9763, 0.8415, 0.7375], ["O", 0.197, 0.1821, 0.8122], ["O", 0.2045, 0.7767, 0.625], ["O", 0.6268, 0.4111, 0.453], ["O", 0.06, 0.7246, 0.5491], ["O", 0.0093, 0.9227, 0.8386], ["O", 0.9576, 0.6244, 0.4246], ["O", 0.3037, 0.8734, 0.7137], ["O", 0.2923, 0.6845, 0.5054], ["O", 0.9225, 0.0731, 0.5123], ["O", 0.6738, 0.1124, 0.5998], ["Ta", 0.6094, 0.7587, 0.6083], ["O", 0.7513, 0.3142, 0.8721], ["Zr", 0.6105, 0.9008, 0.2873], ["O", 0.0864, 0.1996, 0.3677], ["Zr", 0.329, 0.1944, 0.6772], ["Zr", 0.4541, 0.7039, 0.4674], ["Zr", 0.2495, 0.114, 0.4707], ["O", 0.4053, 0.3319, 0.739], ["O", 0.3132, 0.5092, 0.4497], ["O", 0.7162, 0.7436, 0.8799], ["Zr", 0.1397, 0.7116, 0.4758], ["O", 0.0994, 0.6493, 0.3067], ["Zr", 0.0509, 0.5758, 0.6195], ["O", 0.2075, 0.0483, 0.7313], ["Zr", 0.0109, 0.0814, 0.5844], ["Ta", 0.0074, 0.141, 0.4315], ["O", 0.8136, 0.3206, 0.4354], ["Zr", 0.5547, 0.9815, 0.5427], ["Zr", 0.5295, 0.3478, 0.3814], ["O", 0.5497, 0.051, 0.2621], ["O", 0.6532, 0.6074, 0.5839], ["O", 0.9615, 0.6435, 0.8055], ["O", 0.7296, 0.9548, 0.2272], ["Zr", 0.8493, 0.6027, 0.7385], ["O", 0.7877, 0.411, 0.7641], ["Zr", 0.7917, 0.3746, 0.5096], ["O", 0.4588, 0.2348, 0.8808], ["O", 0.0534, 0.0075, 0.4373], ["O", 0.3936, 0.9776, 0.5699], ["O", 0.8125, 0.8712, 0.5749], ["Ta", 0.5787, 0.1814, 0.8559], ["O", 0.8833, 0.791, 0.4939], ["O", 0.0651, 0.4925, 0.8839], ["O", 0.8588, 0.5712, 0.6155], ["Zr", 0.2785, 0.6986, 0.3374], ["O", 0.3634, 0.4649, 0.5446], ["O", 0.0132, 0.645, 0.6935], ["O", 0.7032, 0.8966, 0.784], ["Zr", 0.3992, 0.3036, 0.8169], ["Zr", 0.8699, 0.7314, 0.8535], ["H", 0.9167, 0.4274, 0.3071], ["H", 0.518, 0.0661, 0.2303], ["H", 0.0718, 0.7158, 0.3048], ["H", 0.7759, 0.9118, 0.2128], ["H", 0.664, 0.027, 0.8038], ["H", 0.4449, 0.9647, 0.9127], ["H", 0.8047, 0.5191, 0.9192], ["H", 0.136, 0.4749, 0.8747]]}, "structure_after_r2scan": {"lattice_angstrom": [[11.424, 0.0, 0.0], [-5.712, 9.894, 0.0], [0.0, 0.0, 26.252]], "sites_fractional": [["W", 0.2201, 0.7392, 0.0652], ["Se", 0.8886, 0.4074, 0.0013], ["Se", 0.8882, 0.4075, 0.1285], ["W", 0.3878, 0.0747, 0.0651], ["Se", 0.0546, 0.7405, 0.0013], ["Se", 0.0541, 0.7402, 0.1287], ["W", 0.221, 0.2406, 0.0647], ["Se", 0.8884, 0.9071, 0.0011], ["Se", 0.888, 0.9074, 0.1279], ["W", 0.3877, 0.5741, 0.0648], ["Se", 0.0548, 0.2411, 0.0009], ["Se", 0.0543, 0.2405, 0.1284], ["W", 0.5557, 0.9078, 0.0649], ["Se", 0.2213, 0.5739, 0.001], ["Se", 0.2212, 0.5734, 0.1288], ["W", 0.5538, 0.4067, 0.065], ["Se", 0.2213, 0.0741, 0.0011], ["Se", 0.2213, 0.0744, 0.1286], ["W", 0.7205, 0.7406, 0.0647], ["Se", 0.3878, 0.4073, 0.0011], ["Se", 0.3874, 0.4072, 0.1285], ["W", 0.8878, 0.0746, 0.0646], ["Se", 0.5543, 0.7408, 0.001], ["Se", 0.5542, 0.7404, 0.1284], ["W", 0.7215, 0.2409, 0.0648], ["Se", 0.3869, 0.9065, 0.0024], ["Se", 0.3882, 0.9073, 0.1285], ["W", 0.8877, 0.574, 0.0649], ["Se", 0.5548, 0.2405, 0.0014], ["Se", 0.5549, 0.2406, 0.1287], ["W", 0.0554, 0.9073, 0.065], ["Se", 0.7197, 0.5734, 0.0015], ["Se", 0.7207, 0.574, 0.1284], ["W", 0.0551, 0.4076, 0.0648], ["Se", 0.7214, 0.0744, 0.0008], ["Se", 0.7218, 0.0753, 0.1283], ["Ta", 0.5998, 0.6531, 0.3685], ["O", 0.446, 0.5905, 0.635], ["O", 0.6214, 0.3468, 0.5562], ["Zr", 0.0384, 0.303, 0.7237], ["Ta", 0.0559, 0.0067, 0.7751], ["O", 0.9628, 0.086, 0.7428], ["O", 0.6605, 0.103, 0.8003], ["O", 0.1801, 0.4844, 0.3561], ["O", 0.0395, 0.3256, 0.4343], ["O", 0.5058, 0.8464, 0.6108], ["O", 0.0892, 0.265, 0.56], ["O", 0.2375, 0.3988, 0.6927], ["Zr", 0.7868, 0.6116, 0.4382], ["O", 0.6872, 0.5389, 0.3674], ["O", 0.5727, 0.6162, 0.4643], ["O", 0.2226, 0.9034, 0.4902], ["O", 0.6922, 0.8135, 0.6655], ["O", 0.4833, 0.2242, 0.312], ["Zr", 0.7643, 0.8654, 0.4848], ["O", 0.0143, 0.4858, 0.4908], ["O", 0.4398, 0.4645, 0.3616], ["Ta", 0.1881, 0.8978, 0.5679], ["O", 0.404, 0.7408, 0.2823], ["O", 0.4806, 0.6403, 0.7506], ["O", 0.019, 0.3844, 0.7828], ["O", 0.1639, 0.1781, 0.6342], ["Zr", 0.6639, 0.1005, 0.4266], ["O", 0.3308, 0.2285, 0.4031], ["O", 0.262, 0.0016, 0.6359], ["O", 0.525, 0.9174, 0.4616], ["Zr", 0.9835, 0.4449, 0.3912], ["Ta", 0.8218, 0.2284, 0.6308], ["Zr", 0.6451, 0.4182, 0.6269], ["O", 0.5838, 0.9947, 0.7041], ["O", 0.313, 0.9005, 0.3354], ["Zr", 0.459, 0.5049, 0.7039], ["O", 0.1681, 0.2374, 0.4677], ["O", 0.5199, 0.1427, 0.3977], ["O", 0.8024, 0.5465, 0.5093], ["O", 0.6665, 0.1489, 0.5027], ["O", 0.659, 0.5287, 0.6941], ["O", 0.6538, 0.742, 0.3078], ["O", 0.7366, 0.6442, 0.7903], ["O", 0.7559, 0.7739, 0.4083], ["O", 0.8196, 0.1857, 0.7105], ["Zr", 0.5938, 0.6817, 0.8146], ["O", 0.4632, 0.4774, 0.8312], ["Zr", 0.8586, 0.7051, 0.5657], ["O", 0.2569, 0.7131, 0.4178], ["O", 0.7967, 0.0262, 0.4259], ["Zr", 0.9178, 0.4478, 0.8325], ["O", 0.4736, 0.7171, 0.382], ["Zr", 0.2401, 0.3593, 0.3918], ["O", 0.0155, 0.8589, 0.6121], ["O", 0.8755, 0.5697, 0.8938], ["O", 0.4348, 0.3566, 0.6345], ["Ta", 0.4727, 0.0594, 0.3293], ["O", 0.8828, 0.3533, 0.5747], ["O", 0.9989, 0.3892, 0.6628], ["O", 0.5802, 0.8002, 0.5281], ["O", 0.1688, 0.5043, 0.5872], ["O", 0.7265, 0.3154, 0.663], ["Zr", 0.419, 0.9446, 0.6567], ["Zr", 0.1184, 0.8398, 0.6862], ["O", 0.8597, 0.3324, 0.3364], ["O", 0.517, 0.2072, 0.7897], ["O", 0.394, 0.2403, 0.5061], ["O", 0.148, 0.0354, 0.5434], ["Zr", 0.7452, 0.968, 0.7163], ["O", 0.5152, 0.9992, 0.8873], ["Zr", 0.6434, 0.2005, 0.7319], ["O", 0.8849, 0.0992, 0.6335], ["Zr", 0.1587, 0.4229, 0.5069], ["O", 0.6097, 0.0091, 0.3482], ["Zr", 0.5191, 0.4348, 0.5156], ["O", 0.4816, 0.1476, 0.6821], ["Zr", 0.2512, 0.3875, 0.6109], ["O", 0.965, 0.8254, 0.7353], ["O", 0.1882, 0.1673, 0.8089], ["O", 0.1921, 0.7629, 0.6224], ["O", 0.6177, 0.4052, 0.4498], ["O", 0.051, 0.7118, 0.5465], ["O", 0.0015, 0.9075, 0.8362], ["O", 0.9622, 0.6133, 0.4202], ["O", 0.2917, 0.858, 0.7114], ["O", 0.2729, 0.6593, 0.5098], ["O", 0.9133, 0.0486, 0.5082], ["O", 0.6596, 0.1025, 0.5998], ["Ta", 0.5971, 0.7439, 0.6051], ["O", 0.745, 0.3056, 0.8718], ["Zr", 0.5927, 0.8766, 0.2882], ["O", 0.0733, 0.1872, 0.3664], ["Zr", 0.3188, 0.1802, 0.6759], ["Zr", 0.4251, 0.6992, 0.4621], ["Zr", 0.2435, 0.1002, 0.4688], ["O", 0.3987, 0.3183, 0.7371], ["O", 0.3019, 0.4965, 0.4487], ["O", 0.7121, 0.7299, 0.878], ["Zr", 0.1283, 0.6946, 0.4744], ["O", 0.0712, 0.6126, 0.3289], ["Zr", 0.0401, 0.5597, 0.6183], ["O", 0.196, 0.0323, 0.7287], ["Zr", 0.0016, 0.0651, 0.5815], ["Ta", 0.9957, 0.1224, 0.4304], ["O", 0.799, 0.3112, 0.4322], ["Zr", 0.5472, 0.9712, 0.5419], ["Zr", 0.5206, 0.3335, 0.3787], ["O", 0.537, 0.0295, 0.2612], ["O", 0.6407, 0.5911, 0.5786], ["O", 0.9532, 0.6272, 0.8033], ["O", 0.7131, 0.9312, 0.2293], ["Zr", 0.8391, 0.5866, 0.737], ["O", 0.7793, 0.396, 0.7629], ["Zr", 0.7865, 0.3616, 0.5083], ["O", 0.4523, 0.2212, 0.8788], ["O", 0.0508, 0.9954, 0.4328], ["O", 0.3841, 0.9649, 0.5679], ["O", 0.7952, 0.8517, 0.5713], ["Ta", 0.5744, 0.1697, 0.8553], ["O", 0.8735, 0.7769, 0.4908], ["O", 0.0615, 0.4758, 0.8813], ["O", 0.8475, 0.5567, 0.6119], ["Zr", 0.2783, 0.6901, 0.342], ["O", 0.3532, 0.4482, 0.5422], ["O", 0.0018, 0.6303, 0.6906], ["O", 0.6954, 0.8809, 0.7822], ["Zr", 0.3912, 0.2882, 0.8154], ["Zr", 0.8652, 0.7166, 0.8524], ["H", 0.8922, 0.36, 0.3022], ["H", 0.5058, 0.0383, 0.2281], ["H", 0.0382, 0.6755, 0.3271], ["H", 0.7662, 0.8922, 0.218], ["H", 0.6631, 0.0192, 0.8045], ["H", 0.4521, 0.9581, 0.9152], ["H", 0.8223, 0.5177, 0.9224], ["H", 0.1299, 0.4517, 0.8757]]}, "definitions": "The barrier for holes is the channel's valence edge less the insulator's, and that for electrons is the insulator's conduction edge less the channel's. By our own rule, the glass's valence edge passes over one filled level for every 20 anions, which in oxides usually puts it 0.2 to 0.7 eV under the highest, and with nitrogen can put it further. Its conduction edge passes over up to as many empty levels that are spread over fewer than ten atoms.", "run_times": ["r²SCAN and HSE06 on the channel in our DFT code, 2 runs (3 to 12 atoms): 24 to 45 s each on 16 vCPUs (AMD EPYC, Intel Xeon).", "melt, quench and vibrations of the glass with PET-MAD, 6 runs (93 atoms): 1,764 to 1,951 s each on 4 vCPUs (AMD EPYC).", "r²SCAN relaxation of the glass in our DFT code, 6 runs (93 atoms): 109 to 373 s each on 16 vCPUs (AMD EPYC, Intel Xeon).", "levels of the glass in our DFT code, once with HSE06 and twice with dielectric-dependent PBE0, 6 runs (93 atoms): 173 to 375 s each on 16 vCPUs (AMD EPYC).", "melt and quench of the film with PET-MAD, 16 runs (136 atoms): 1,748 to 2,314 s each on 4 vCPUs (AMD EPYC).", "relaxation of the sheet on the film with PET-MAD and D3, 16 runs (172 atoms): 433 to 1,012 s each on 4 vCPUs (AMD EPYC).", "r²SCAN+rVV10 relaxation of the stack in our DFT code, 16 runs (172 atoms): 80 to 228 s each on 16 vCPUs (AMD EPYC, Intel Xeon)."]}